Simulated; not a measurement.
{"formula": "LiCuO2", "space_group": "C2/m", "property": "relaxed structure and formation energy", "method": {"name": "r²SCAN", "program": "dft", "known_error": "On oxides and halides in our tests, it missed measured formation enthalpies by 0.07 eV per atom and volumes by 1% on average. Its competing phases and elements may have used any of our builds. Put on one zero, their energies agreed within 0.13 meV per atom in nine of ten, but about one magnetic run in fifty ended in another state."}, "notes": ["A learned potential took the relaxation's first steps, and DFT finished it. No distortion of lower symmetry was looked for, except any that an order of spins or orbitals brings, so the crystal may be unstable against one.", "The hull is built from a list of measured and predicted phases of these elements, in the same method. Most of those were relaxed by a learned potential and then loosely by DFT, which in a few left the potential's cell as it was.", "In our tests the cohesive energies of 22 transition metals missed by 0.4 eV per atom on average, and a compound carries its elements' errors in proportion.", "The formation energy is relative to bcc Li, fcc Cu and O₂ molecules.", "A real form can lie above another if it is made at high pressure or temperature. DFT can also misrank two forms, as r²SCAN puts rutile above anatase, and hcp Co above bcc.", "In our tests on oxides and fluorides of Cu or Ag that is beyond divalent, the gap in r²SCAN was typically 45 to 65% narrower than HSE06's, which may itself be too wide."], "caution": "Some of these results are doubtful; see the notes after them.", "structure": {"cell": {"a": 5.722, "b": 2.693, "c": 5.53, "beta": 119.25}, "sites": [["Li", "2a", 0, 0, 0], ["Cu", "2c", 0, 0, 0.5], ["O", "4i", 0.4238, 0, 0.2493]], "relaxed_in": "r²SCAN", "before_relaxation": {"source": "a calculated one from the Materials Project", "space_group": "C2/m", "cell": {"a": 5.706, "b": 2.697, "c": 5.512, "beta": 119.43}, "sites": [["Li", "2a", 0, 0, 0], ["Cu", "2c", 0, 0, 0.5], ["O", "4i", 0.4247, 0, 0.2479]]}}, "values": {"formation_energy_eV_per_atom": -1.254, "energy_above_hull_meV_per_atom": 26, "cohesive_energy_eV_per_atom": 4.04, "band_gap_eV": 0.74, "gap_is_direct": false, "least_direct_gap_eV": 1.13, "density_g_per_cm3": 4.58, "volume_Å3_per_atom": 9.29, "magnetic_order": "none", "dimensions_of_bonding": 3, "is_polar": false, "nearest_neighbours_Å": {"Cu–O": 1.83, "Li–O": 2.12}, "neighbours": {"Li": "6 O at 2.12 Å [LiO₆ octahedron, angles 79 to 101°]", "Cu": "4 O at 1.83 Å [CuO₄ square, angles 85 to 95°]", "O": "2 Cu at 1.83 Å (95° apart) and 3 Li at 2.12 Å"}, "shortest_distances_of_other_pairs_Å": {"Li–Li": 2.69, "Cu–Cu": 2.69, "Li–Cu": 2.76}, "lowest_mixture_of_other_formulas": [{"formula": "LiCu2O3", "space_group": "Pmmn", "share_of_atoms": 0.6, "formation_energy_eV_per_atom": -1.082, "structure_is_from": "Alexandria"}, {"formula": "Li3CuO3", "space_group": "P4_2/mnm", "share_of_atoms": 0.35, "formation_energy_eV_per_atom": -1.626, "structure_is_from": "the Materials Project"}, {"formula": "O2", "space_group": "C2/m", "share_of_atoms": 0.05, "formation_energy_eV_per_atom": -0.028, "structure_is_from": "the Materials Project"}], "energy_above_that_mixture_meV_per_atom": -35}, "notes_on_the_results": {"notes": ["Through its 6 O, Li shares edges with 6 Li and 2 Cu, and corners with 8 Cu. Through its 4 O, Cu shares edges with 2 Li and 2 Cu, and corners with 8 Li.", "The crystal lies 26 meV per atom above another structure of this formula, one from OQMD in space group P2_1/c. That structure has a formation energy of −1.280 eV per atom and 8.9 Å³ per atom, and is listed with 16 atoms in its primitive cell. On its own mesh of k-points, that structure's gap is 1.1 eV in r²SCAN.", "The relaxed crystal is itself among the listed phases, one from the Materials Project, and the Materials Project or the COD lists a sample in its space group.", "No lower state came from starting with parallel or opposed spins.", "The band gap is indirect, from a point near k = (0.05, 0, −0.26) to a point near k = (0, 0.3, 0.5). The least direct gap lies at a point near k = (0.03, 0.34, 0.48). Here k is in the reciprocal axes of the conventional cell."]}, "run_times": {"relaxation_and_ground_state": ["r²SCAN single point, 5 runs: from 4 s (4 atoms, 384 k-points, light settings) to 9 s (4 atoms, 1,152 k-points) on 4 vCPUs (AMD EPYC), summing to 32 s.", "r²SCAN relaxation (4 atoms, 480 k-points, 5 steps): 13 s on 4 vCPUs (AMD EPYC).", "r²SCAN single point with band energies, 3 runs (4 atoms, 675 k-points): from 7 s (bands at 56 k-points) to 14 s (bands at 854 k-points) on 4 vCPUs (AMD EPYC), summing to 29 s.", "Together these used 4.9 vCPU-minutes."]}}